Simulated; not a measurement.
{"formula": "Nb5Ge3", "space_group": "P6_3/mcm", "property": "orbital make-up of the electronic states", "method": {"name": "r²SCAN, with Löwdin's projections of the states", "program": "our DFT code", "known_error": "In our tests on 61 crystals, our DFT code and VASP agreed within 0.05 eV on a centre and 1 point on a share nine times in ten, but another choice of orbitals often changes a share by 10 to 60% of itself, and typically moves a centre by 0.1 eV, or by 0.3 for an early metal's d and 0.7 for a metal's p."}, "notes": ["Our DFT code projects the states on free atoms' orbitals, made orthogonal by Löwdin's method, and our own script averages over energy, so counts and shares are approximate.", "A shell's centre is the mean energy of the middle 80% of its filled states, over all its element's atoms, and its marks are the means around their 10% and 90% points. Its count includes its share of the bonds, so a formally empty shell has one too.", "Energies are from the Fermi level, and states are counted down to −17 eV. A shell may have gaps between its marks, so its centre is a mean and needn't be a level. Weight in a distant band can pull a mark far out, and the centre too.", "Densities of states are of both spins, and are converged to about 5%, except beside narrow peaks and in dips. Those at the Fermi level are averaged over about 0.1 eV, so beside a steep edge they take in its tail.", "The rest of the states lies in shells that aren't named, such as most elements' outer s, or in no orbital, as between the atoms. Most metals' empty p shells aren't projected on, so their neighbours' counts and shares take in part of that weight.", "The remaining notes are on the crystal's structure and ground state.", "A real form can lie above another if it is made at high pressure or temperature. DFT can also misrank two forms, as r²SCAN puts rutile above anatase, and hcp Co above bcc."], "caution": "The crystal's structure or ground state is in some doubt; see the notes after the results.", "structure": {"cell": {"a": 7.673, "c": 5.309}, "sites": [["Nb", "4d", "1/3", "2/3", 0], ["Nb", "6g", 0.2498, 0, 0.25], ["Ge", "6g", 0.6088, 0, 0.25]], "relaxed_in": "r²SCAN", "starting_structure": "a calculated one from the Materials Project"}, "values": {"filled_shells": {"Nb 4d": {"electrons_per_atom": 4.3, "centre_eV": -2.35, "lower_mark_eV": -5.9, "upper_mark_eV": -0.4}, "Ge 4s": {"electrons_per_atom": 1.2, "centre_eV": -9.6, "lower_mark_eV": -10.7, "upper_mark_eV": -6.3}, "Ge 4p": {"electrons_per_atom": 2.8, "centre_eV": -3.63, "lower_mark_eV": -5.6, "upper_mark_eV": -1.9}}, "states_at_the_fermi_level_per_eV_per_atom": 0.54, "mean_states_per_eV_per_atom_in_ranges_from_the_fermi_level": {"−1.5 to 0 eV": 0.56, "−0.3 to 0 eV": 0.86, "0 to 0.3 eV": 0.53, "0 to 1.5 eV": 0.66}, "shares_at_the_fermi_level_percent": {"Nb 4d": 88, "Ge 4p": 6, "Ge 4s": 1, "the rest": 5}, "states_at_the_fermi_level_per_eV_per_atom_of_its_element": {"Nb 4d": 0.76, "Ge 4s": 0.015, "Ge 4p": 0.084}}, "ground_state": {"method": "r²SCAN", "program": "our DFT code", "energy_above_hull_meV_per_atom": 78, "magnetic_order": "none"}, "notes_on_the_results": {"notes": ["Within 1.5 eV of the Fermi level the density of states, per eV and atom and averaged over about 0.1 eV, is highest (1.04) at +1.45 eV. Within 1.5 eV of the Fermi level it is lowest (0.33) at −0.90 eV.", "The remaining notes are on the crystal's structure and ground state.", "The crystal lies 78 meV per atom above another structure of this formula, one from Alexandria in space group I4/mcm."]}, "run_times": {"this_property": ["Our DFT code, r²SCAN single point with density of states (16 atoms, 252 k-points, 1,300-point k-mesh for the density of states): 35 s on 16 vCPUs (Intel Xeon)."]}}